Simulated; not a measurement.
{"formula": "YCu4P3", "space_group": "P4/nmm", "property": "electric field gradients and quadrupole couplings", "method": {"name": "r²SCAN", "program": "dft", "known_error": "In our tests on 74 crystals, 83 quadrupole couplings of various elements lay typically 10% from the measured ones, and within 25% four times in five, though small ones can be far off."}, "notes": ["The gradients are for atoms at rest. Vzz is the tensor's principal value of largest size. A coupling is the size of eQVzz/h, for the isotope's tabulated quadrupole moment Q (Stone, IAEA, INDC(NDS)-0833, 2021). A site's number counts its element's sites in the structure's order."], "caution": "Some of these results are doubtful; see the notes after them.", "values": {"sites": {"Y": {"Vzz_1e21_V_per_m2": -1.16, "asymmetry": 0.0}, "Cu": {"Vzz_1e21_V_per_m2": -1.04, "asymmetry": 0.83, "Vzz_axis": "at 74° to its shortest bond (to P)", "isotope": "63Cu", "quadrupole_coupling_size_MHz": 5.55, "highest_NQR_line_MHz": 3.07}, "P1": {"Vzz_1e21_V_per_m2": 0.19, "asymmetry": 0.0}, "P2": {"Vzz_1e21_V_per_m2": 7.01, "asymmetry": 0.46}}}, "structure": {"origin_choice": 2, "cell": {"a": 5.68, "c": 7.24}, "sites": [["Y", "2c", 0.25, 0.25, 0.0319], ["Cu", "8j", 0.0226, 0.0226, 0.6786], ["P", "2c", 0.25, 0.25, 0.4688], ["P", "4f", 0.75, 0.25, 0.1535]], "relaxed_in": "r²SCAN", "starting_structure": "a calculated one, made by putting other elements into a structure from the Materials Project or the Crystallography Open Database and relaxing it with the learned potential PET-OMat"}, "ground_state": {"method": "r²SCAN", "program": "dft", "energy_above_hull_meV_per_atom": 61, "magnetic_order": "none"}, "notes_on_the_results": {"notes": ["By Löwdin's projections, Cu's d orbitals hold 9.74 electrons, and dxy + dx²−y² − (dxz + dyz)/2 − dz² is +0.01, with z along the axis of Vzz. These counts move charge from anions to cations, so they compare only between sites with like neighbours, and to about 0.03 electron. A positive imbalance makes Vzz more positive, but uneven p orbitals, which aren't counted, often outweigh it.", "At Y, P1 and P2, a coarser mesh of k-points may change the gradient by up to a quarter, or by 0.04 × 10²¹ V/m² where it is small.", "Where the asymmetry is near 1, Vzz's sign and axis say little."]}, "run_times": {"this_property": ["r²SCAN single point with electric field gradients (16 atoms, 768 k-points): 12 s on 16 vCPUs (AMD EPYC).", "r²SCAN single point with electric field gradients (16 atoms, 360 k-points): 24 s on 4 vCPUs (AMD EPYC).", "r²SCAN single point (16 atoms, 360 k-points): 36 s on 4 vCPUs (AMD EPYC).", "Together these used 7.2 vCPU-minutes."]}}